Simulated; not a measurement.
{"formula": "MgZnSe2", "space_group": "P-4m2", "property": "a dopant's or impurity's charge states, levels and formation energy", "of": {"defect": "interstitial Pd"}, "series": ["Guests between the atoms in MgZnSe2 (P-4m2)", "Pd between the atoms in different crystals"], "results": {"r²SCAN+rVV10": {"method": {"name": "r²SCAN+rVV10 supercell at one k-point, searched from several starting structures in PBEsol, corrected for its size, and set against HSE06's band edges, with the energies of the states that are stable or nearly so from a larger supercell of 96 atoms", "program": "VASP 6.6.1 for the supercells and the alignment of the band edges, and our DFT code for the host's permittivities, gap in HSE06 and competing phases, with our own scripts for the search, the relaxations and the size correction", "known_error": "As it's run here, against 10 measured levels of interstitials (all in Si or Ge), this method was 0.08 eV off on average, or 7% of the gap (18% at worst), where guessing mid-gap is 27% off. Any that it didn't find in the gap (2) count as at its edge. That passed our mark. As it's run here, against 33 measured levels of 4d and 5d metals on a site (21 in Si or Ge), this method was 0.18 eV off on average, or 14% of the gap (35% at worst), and mostly too high, where guessing mid-gap is 26% off. Any that it didn't find in the gap (5) count as at its edge. That passed our mark. The tests of the method as it's run here weren't blind: the calculation, and our rules for which values count, were refined after results on those cases had been seen, though nothing was fitted to them. Formation energies were checked only for 8 interstitial 3d metals in Si, and were 0.43 eV (16%) from measured ones on average, and mostly too low.", "formation_energies": "They are VASP's, all lowered by 0.04 eV, which is our DFT code's difference from it on single points at a charge of 0, each with its own elements. That is because VASP's PAW files here are lighter."}, "values": {"host_band_gap_in_HSE06_eV": 2.94, "stable_charges": [2, 1, 0], "further_charges_may_be_stable": true, "transition_levels": [{"charges": "+2/+1", "above_valence_band_eV": 0.3, "below_conduction_band_eV": 2.64}, {"charges": "+1/0", "above_valence_band_eV": 0.81, "below_conduction_band_eV": 2.13}], "formation_energy_with_fermi_level_at_valence_band_top_eV": {"+3": 0.83, "+2": 0.29, "+1": 0.6, "0": 1.41}, "formation_energy_with_fermi_level_in_mid_gap_eV": 1.41, "growth_for_these_energies": {"favours_the_defect": "most", "chemical_potentials_from_elements_at_0_K_eV": {"Pd": -0.18}, "in_equilibrium_with": ["the phases into which the crystal would decompose, in its place", "solid Pd₁₇Se₁₅ from the Materials Project", "solid Pd₂Zn from the Materials Project", "solid ZnSe from the Materials Project"]}, "unpaired_electrons": {"+2": null, "+1": 1, "0": 0}, "capture_of_a_carrier": {"charge_before": 1, "captures": "electron", "zero_phonon_line_eV": 2.13, "relaxation_energy_eV": 0.81, "mean_phonon_energy_meV": null, "huang_rhys_factor": null, "classical_barrier_to_nonradiative_capture_eV": null, "emission_peak_if_radiative_eV": 1.31, "emission_width_at_300_K_eV": null}}, "bader_charges": {"method": "Bader's partition of r²SCAN+rVV10's density in our DFT code, on VASP's structures and spins, in units of e. They are usually much smaller than formal charges.", "by_the_cell's_charge": {"+2": {"guest": 0.22, "nearest_neighbours": [{"element": "Mg", "count": 2, "mean_charge": 1.65, "in_the_perfect_crystal": 1.64}, {"element": "Zn", "count": 2, "mean_charge": 0.86, "in_the_perfect_crystal": 0.85}, {"element": "Se", "count": 6, "mean_charge": -1.09, "in_the_perfect_crystal": -1.25}]}, "+1": {"guest": 0.02, "nearest_neighbours": [{"element": "Mg", "count": 2, "mean_charge": 1.65, "in_the_perfect_crystal": 1.64}, {"element": "Zn", "count": 2, "mean_charge": 0.85, "in_the_perfect_crystal": 0.85}, {"element": "Se", "count": 5, "mean_charge": -1.14, "in_the_perfect_crystal": -1.25}]}, "0": {"guest": -0.44, "nearest_neighbours": [{"element": "Mg", "count": 4, "mean_charge": 1.65, "in_the_perfect_crystal": 1.64}, {"element": "Zn", "count": 2, "mean_charge": 0.85, "in_the_perfect_crystal": 0.85}, {"element": "Se", "count": 4, "mean_charge": -1.17, "in_the_perfect_crystal": -1.25}]}}}, "second_code": {"method": "Our DFT code repeated the stable states in r²SCAN+rVV10 as single points on VASP's structures and spins, with its own PAW files and its own energies of the elements. It then searched each for a lower electronic state, with the spin free and the atoms held. The structures, the band edges, any change in a larger supercell and any hydrogen-like estimate are taken from the first calculation, so those aren't checked.", "levels_above_valence_band": {"(+2/+1)": {"VASP_eV": 0.3, "dft_eV": 0.3, "difference_as_percent_of_the_gap": -0.1}, "(+1/0)": {"VASP_eV": 0.81, "dft_eV": 0.82, "difference_as_percent_of_the_gap": 0.3}}, "formation_energy_from_the_elements_in_mid_gap": {"VASP_eV": 1.27, "dft_eV": 1.23, "difference_as_percent": -3.0}, "search_by_charge": {"+2": "It found no state more than 0.05 eV lower.", "+1": "It found no state more than 0.05 eV lower.", "0": "It found no state more than 0.05 eV lower."}}, "g0w0": {"method": "Our DFT code ran G₀W₀ from r²SCAN, without spin–orbit coupling, on the host's own cell, with a k-mesh of 4×4×3, and on the defect's closed shells, with the supercell's 48 sites and one k-point. A closed shell's quasiparticle gives the level with the atoms held, and our own code corrects that for the cell's size, taking its charge as a point. VASP's energy of the relaxation that follows is added where an electron leaves, and subtracted where one arrives. A level that takes several electrons at once is the mean of its steps. These levels weren't converged in the cell's size or checked against measurements, and a d or f level can depend strongly on the functional from which G₀W₀ starts.", "host's_gap_eV": 3.52, "levels": {"(+1/0)": {"r²SCAN+rVV10's_level_as_percent_of_HSE06's_gap": 28, "G₀W₀'s_level_above_its_valence_band_eV": 1.08, "as_percent_of_its_gap": 31, "steps": [{"from_charge": 0, "to_charge": 1, "G₀W₀'s_level_with_the_atoms_held_eV": 0.65, "r²SCAN+rVV10's_relaxation_energy_eV": 0.46, "change_in_a_larger_supercell_eV": -0.03}]}}}}, "HSE06": {"method": {"name": "HSE06 supercell at one k-point, with the atoms relaxed from where r²SCAN+rVV10 left them after a search in PBEsol, and corrected for its size, with r²SCAN+rVV10's changes of energy in a larger supercell of 96 atoms", "program": "Our DFT code, after the semilocal runs in VASP 6.6.1, with our own scripts for the search, the relaxations and the size correction", "known_error": "As it's run here, against 9 measured levels of interstitials (all in Si or Ge), this method was 0.13 eV off on average, or 12% of the gap (28% at worst), where guessing mid-gap is 26% off. Any that it didn't find in the gap (2) count as at its edge. That missed our pass mark, since it lacked over a fifth of the levels. It gave no value for 1 more. As it's run here, against 33 measured levels of 4d and 5d metals on a site (21 in Si or Ge), this method was 0.12 eV off on average, or 10% of the gap (32% at worst), and mostly too high, where guessing mid-gap is 26% off. Any that it didn't find in the gap (6) count as at its edge. That passed our mark. The tests of the method as it's run here weren't blind: the calculation, and our rules for which values count, were refined after results on those cases had been seen, though nothing was fitted to them."}, "values": {"host_band_gap_eV": 2.94, "stable_charges": [2, 1, 0], "further_charges_may_be_stable": true, "transition_levels": [{"charges": "+2/+1", "above_valence_band_eV": 0.12, "below_conduction_band_eV": 2.82}, {"charges": "+1/0", "above_valence_band_eV": 0.8, "below_conduction_band_eV": 2.14}], "capture_of_a_carrier": {"charge_before": 1, "captures": "electron", "zero_phonon_line_eV": 2.14, "relaxation_energy_eV": 0.89, "mean_phonon_energy_meV": null, "huang_rhys_factor": null, "classical_barrier_to_nonradiative_capture_eV": null, "emission_peak_if_radiative_eV": 1.25, "emission_width_at_300_K_eV": null}}}, "DD-RSH-CAM": {"method": {"name": "DD-RSH-CAM supercell at one k-point, with the atoms relaxed from where r²SCAN+rVV10 left them after a search in PBEsol, and corrected for its size, with r²SCAN+rVV10's changes of energy in a larger supercell of 96 atoms", "program": "Our DFT code, after the semilocal runs in VASP 6.6.1, with our own scripts for the search, the relaxations and the size correction", "known_error": "As it's run here, against 9 measured levels of interstitials (all in Si or Ge), this method was 0.23 eV off on average, or 20% of the gap (54% at worst), and mostly too high, where guessing mid-gap is 26% off. Any that it didn't find in the gap (2) count as at its edge. That missed our pass mark, since it lacked over a fifth of the levels. It gave no value for 1 more. As it's run here, against 31 measured levels of 4d and 5d metals on a site (21 in Si or Ge), this method was 0.17 eV off on average, or 13% of the gap (32% at worst), and mostly too high, where guessing mid-gap is 25% off. Any that it didn't find in the gap (6) count as at its edge. That passed our mark. It gave no value for 2 more. The tests of the method as it's run here weren't blind: the calculation, and our rules for which values count, were refined after results on those cases had been seen, though nothing was fitted to them."}, "values": {"host_band_gap_eV": 3.75, "stable_charges": [2, 1, 0], "further_charges_may_be_stable": true, "transition_levels": [{"charges": "+2/+1", "above_valence_band_eV": 0.4, "below_conduction_band_eV": 3.35}, {"charges": "+1/0", "above_valence_band_eV": 1.4, "below_conduction_band_eV": 2.35}], "capture_of_a_carrier": {"charge_before": 1, "captures": "electron", "zero_phonon_line_eV": 2.35, "relaxation_energy_eV": 0.88, "mean_phonon_energy_meV": null, "huang_rhys_factor": null, "classical_barrier_to_nonradiative_capture_eV": null, "emission_peak_if_radiative_eV": 1.47, "emission_width_at_300_K_eV": null}}}}, "agreement": "The functionals r²SCAN+rVV10, HSE06 and DD-RSH-CAM agree that this defect can turn positive (a donor level), and that it is stable at a charge of +2, +1 and 0. A level counts here however deep it is, and needn't dope the crystal. Further charges may be stable in each. Of the levels that can be compared, (+1/0) differs most: r²SCAN+rVV10, HSE06 and DD-RSH-CAM put it 28%, 27% and 37% of the way up their gaps, and differ by 10% of the gap. These results aren't independent: the hybrids start from r²SCAN+rVV10's structures and spins, or from each other's, and try no other charge, and r²SCAN+rVV10 takes HSE06's band edges.", "formation_energy_from_the_elements_in_mid_gap": {"about": "The guest comes from its element at 0 K, and any atom that it replaces returns to its own, so no compound limits their chemical potentials. The Fermi level is in the middle of HSE06's gap, and each method has its own lowest charge there. The elements have r²SCAN's structures and magnetic orders in each method, but for weak moments and moves worth under 0.05 eV, and any change that r²SCAN found in a larger supercell is added in each. Unless it's noted otherwise, the r²SCAN and rev-vdW-DF2 values are VASP's, shifted by our DFT code's difference from it on single points in r²SCAN. The HSE06 value comes from the same code and supercells as its levels, with no dispersion forces. The rev-vdW-DF2 value comes from single points in VASP on r²SCAN's structures and spins, at each charge within 0.5 eV of the lowest in r²SCAN. HSE06's and rev-vdW-DF2's formation energies haven't been checked against measurements. HSE06's value rests on elemental Pd, and a hybrid is poorly suited to a metal with partly filled d bands.", "r²SCAN+rVV10": {"program": "VASP, shifted towards our DFT code", "charge": 0, "energy_eV": 1.23}, "HSE06": {"program": "our DFT code", "charge": 0, "energy_eV": 0.78, "by_charge_with_fermi_level_at_valence_band_top_eV": {"+2": -0.14, "+1": -0.02, "0": 0.78}}, "rev-vdW-DF2": {"program": "VASP, shifted towards our DFT code", "charge": 0, "energy_eV": 1.18}, "agreement": {"on_the_sign": "they agree", "spread_eV": 0.45, "spread_as_percent_of_the_mean_size": 42}}, "explaining_quantities": {"about": "These are for the first supercell, and the charges that came out stable, except those whose energy is only an estimate. Each functional relaxes from the last one's structure, and stops once it's predicted to gain under 8 meV more (16 in r²SCAN, after its first step), so distances may be a few hundredths of an Å off its own minimum, or still the last one's. One k-point can split bonds that should be equal, by as much as 6% for a soft centre in a narrow gap, and so a splitting of that size doesn't show a real distortion. A guest's move off its site may be false too. Orbitals are Kohn–Sham ones at the supercell's one k-point, which misses the band edges, and count from that functional's own valence-band top with no correction for the cell's charge, so they aren't transition levels. The nearest atoms needn't all be bonded.", "host_band_edges_on_r²SCAN+rVV10's_structure_with_the_mean_potentials_aligned": {"r²SCAN+rVV10": {"valence_band_top_eV": 0.0, "conduction_band_bottom_eV": 2.42}, "HSE06": {"valence_band_top_eV": -0.35, "conduction_band_bottom_eV": 2.6}}, "host_static_permittivity_in_r²SCAN_principal_values": [7.8, 8.1, 8.1], "r²SCAN+rVV10": {"moments_and_shares": "within VASP's atomic spheres", "by_charge": {"+2": {"is_settled": false, "nearest_atoms_Å": {"Zn": [2.72, 2.73], "Mg": [2.79, 2.8], "Se": [2.79, 2.8, 2.8, 2.8, 2.81, 2.88]}, "largest_move_of_a_host_atom_Å": 0.3, "the_cell's_moment_μB": 2, "moment_on_the_guest_μB": 0.86, "highest_filled_orbital": {"eV": -0.12, "percent_on_the_guest": 27}, "lowest_empty_orbital": {"eV": 0.54, "percent_on_the_guest": 54}}, "+1": {"nearest_atoms_Å": {"Zn": [2.62, 2.63], "Mg": [2.74, 2.75], "Se": [2.75, 2.75, 2.78, 2.79, 2.97, 3.23]}, "largest_move_of_a_host_atom_Å": 0.28, "the_cell's_moment_μB": 1, "moment_on_the_guest_μB": 0.54, "highest_filled_orbital": {"eV": 0.42, "percent_on_the_guest": 59}, "lowest_empty_orbital": {"eV": 1.06, "percent_on_the_guest": 63}}, "0": {"no_atom_moved_in_this_functional": true, "nearest_atoms_Å": {"Se": [2.65, 2.66, 2.66, 2.66], "Mg": [2.83, 2.85, 2.85, 2.86], "Zn": [2.83, 2.85]}, "largest_move_of_a_host_atom_Å": 0.15, "the_cell's_moment_μB": 0, "highest_filled_orbital": {"eV": 0.57, "percent_on_the_guest": 61}, "lowest_empty_orbital": {"eV": 3.12, "percent_on_the_guest": 16}}}}, "HSE06": {"moments_and_shares": "Hirshfeld's and Voronoi's, in our DFT code", "by_charge": {"+2": {"nearest_atoms_Å": {"Zn": [2.75, 2.75], "Se": [2.76, 2.77, 2.77, 2.77, 2.78, 2.85], "Mg": [2.8, 2.81]}, "largest_move_of_a_host_atom_Å": 0.31, "the_cell's_moment_μB": 2, "moment_on_the_guest_μB": 0.9, "highest_filled_orbital": {"eV": -0.19, "percent_on_the_guest": 13}, "lowest_empty_orbital": {"eV": 1.19, "percent_on_the_guest": 43}}, "+1": {"nearest_atoms_Å": {"Zn": [2.65, 2.66], "Se": [2.73, 2.73, 2.76, 2.77, 2.95, 3.2], "Mg": [2.75, 2.75]}, "largest_move_of_a_host_atom_Å": 0.29, "the_cell's_moment_μB": 1, "moment_on_the_guest_μB": 0.57, "highest_filled_orbital": {"eV": 0.22, "percent_on_the_guest": 34}, "lowest_empty_orbital": {"eV": 1.93, "percent_on_the_guest": 53}}, "0": {"nearest_atoms_Å": {"Se": [2.67, 2.67, 2.67, 2.67], "Mg": [2.83, 2.85, 2.86, 2.87], "Zn": [2.84, 2.87]}, "largest_move_of_a_host_atom_Å": 0.16, "the_cell's_moment_μB": 0, "highest_filled_orbital": {"eV": 0.44, "percent_on_the_guest": 40}, "lowest_empty_orbital": {"eV": 3.75, "percent_on_the_guest": 11}}}}, "DD-RSH-CAM": {"moments_and_shares": "Hirshfeld's and Voronoi's, in our DFT code", "by_charge": {"+2": {"nearest_atoms_Å": {"Se": [2.74, 2.75, 2.75, 2.76, 2.77, 2.82], "Zn": [2.77, 2.78], "Mg": [2.82, 2.83]}, "largest_move_of_a_host_atom_Å": 0.32, "the_cell's_moment_μB": 2, "moment_on_the_guest_μB": 1.04, "highest_filled_orbital": {"eV": -0.29, "percent_on_the_guest": 5}, "lowest_empty_orbital": {"eV": 2.17, "percent_on_the_guest": 48}}, "+1": {"nearest_atoms_Å": {"Zn": [2.67, 2.68], "Se": [2.73, 2.73, 2.76, 2.77, 2.94, 3.16], "Mg": [2.75, 2.76]}, "largest_move_of_a_host_atom_Å": 0.29, "the_cell's_moment_μB": 1, "moment_on_the_guest_μB": 0.68, "highest_filled_orbital": {"eV": 0.07, "percent_on_the_guest": 25}, "lowest_empty_orbital": {"eV": 3.27, "percent_on_the_guest": 59}}, "0": {"nearest_atoms_Å": {"Se": [2.66, 2.66, 2.66, 2.67], "Mg": [2.83, 2.85, 2.86, 2.87], "Zn": [2.85, 2.88]}, "largest_move_of_a_host_atom_Å": 0.15, "the_cell's_moment_μB": 0, "highest_filled_orbital": {"eV": 0.35, "percent_on_the_guest": 33}, "lowest_empty_orbital": {"eV": 4.58, "percent_on_the_guest": 10}}}}}, "structure": {"host": {"relaxed_in": "r²SCAN+rVV10", "relaxed_by": "our DFT code", "cell": {"a": 4.081, "c": 5.816}, "sites": [["Mg", "1a", 0, 0, 0], ["Zn", "1c", 0.5, 0.5, 0.5], ["Se", "2g", 0, 0.5, 0.2628]], "starting_structure": "an ordered model of a disordered alloy, made by putting other elements into a structure from the Materials Project or the Crystallography Open Database and relaxing it with the learned potential PET-OMat"}, "defect_in_r²SCAN+rVV10": {"supercell_vectors_Å": [[-4.081, -8.161, -5.816], [4.081, -8.161, 5.816], [-8.161, 4.081, 5.816]], "the_16_nearest_atoms_from_the_guest_by_charge_Å": {"+2, not settled": [["Zn", 0.02, 2.22, 1.58], ["Zn", 0.0, -2.22, 1.58], ["Mg", -2.26, -0.01, -1.63], ["Se", -1.98, 1.96, 0.06], ["Mg", 2.27, 0.0, -1.64], ["Se", -0.02, 0.0, 2.8], ["Se", -2.0, -1.96, 0.08], ["Se", 1.99, -1.97, 0.05], ["Se", 1.99, 1.99, 0.04], ["Se", 0.0, 0.01, -2.88], ["Mg", -2.0, -4.05, -1.46], ["Mg", -2.02, 4.06, -1.47], ["Zn", -4.1, 1.98, 1.43], ["Zn", 4.1, -1.99, 1.45], ["Mg", 1.99, -4.1, -1.46], ["Zn", 4.11, 2.01, 1.45]], "+1": [["Zn", -0.01, -2.07, 1.61], ["Zn", 0.03, 2.1, 1.58], ["Mg", -2.11, -0.02, -1.74], ["Se", 1.93, -1.95, -0.05], ["Mg", 2.08, -0.01, -1.79], ["Se", -1.95, 1.94, -0.02], ["Se", 1.97, 1.97, -0.07], ["Se", -1.99, -1.95, 0.01], ["Se", -0.01, 0.03, 2.97], ["Se", -0.03, -0.02, -3.23], ["Zn", 4.01, -1.98, 1.36], ["Zn", -4.07, 1.97, 1.32], ["Zn", 4.05, 2.0, 1.33], ["Mg", -1.99, -4.03, -1.52], ["Mg", -1.99, 4.03, -1.54], ["Mg", 1.94, -4.04, -1.6]], "0": [["Se", -2.14, 0.01, 1.57], ["Se", -0.01, -2.13, -1.59], ["Se", -0.01, 2.13, -1.59], ["Se", 2.15, 0.01, 1.58], ["Mg", 2.0, -2.0, 0.0], ["Zn", 0.0, 0.01, 2.83], ["Mg", 2.02, 2.01, -0.03], ["Zn", 0.0, 0.0, -2.85], ["Mg", -2.02, -2.01, 0.0], ["Mg", -2.02, 2.03, 0.0], ["Se", 0.01, 2.03, 4.26], ["Se", 0.0, -2.02, 4.27], ["Se", -2.03, 0.0, -4.27], ["Se", 2.03, 0.01, -4.28], ["Se", 2.02, 4.06, 1.5], ["Se", 2.04, -4.05, 1.51]]}}}, "notes": {"on all the methods": ["Charges from +4 to 0 were calculated, in a supercell of 48 atoms whose images lie 10.8 Å apart. There, at one mean-value k-point, away from Γ, VASP relaxed 110 defect structures with PBEsol, and then, with r²SCAN+rVV10, the best at each charge that the defect held. A relaxation stops, often at its first step in the second functional, once it is predicted to gain under 4 meV more in the first or 8 meV in the second (16 after its first step), and that gain is counted. One that runs out of steps may have up to 50 meV left. The size correction (after Kumagai and Oba) uses a static permittivity of 7.8 to 8.1 by axis. Of the structures in PBEsol, 72 began from random places, at charges of +2, +1 and 0. An earlier best structure at each such charge was also relaxed further in PBEsol, towards a tolerance of 0.2 meV. Where PBEsol left other forms near the best there, the lowest few were relaxed in r²SCAN+rVV10 too. Last, six in PBEsol began from the best structure of a nearby charge. That stage found no clearly lower state that is counted. Since the first supercell's size can decide between close structures, two more of them, at charges of +1 and 0, were relaxed in r²SCAN+rVV10 in a larger one too. No clearly lower state came of that.", "Only its likeliest places and some random ones were calculated, so a lower one may have been missed.", "A guest that takes a host atom's site, and leaves that atom between the others, can count as this defect too, but the search often misses such forms. The values aren't compared with those of the two as separate defects, which may cost less.", "Only the nearest neighbours are listed, so longer bonds may be left out.", "Every value leaves out spin–orbit coupling, which in r²SCAN+rVV10 narrows the host's gap by 0.12 eV (5%).", "The host was relaxed with its symmetry kept. On a coarser k-mesh that both codes took, VASP's gap with the supercell's PAW files differs from our DFT code's in HSE06 by −0.015 eV (−0.5%), and in DD-RSH-CAM by −0.023 eV (−0.6%).", "DD-RSH-CAM's share of exact exchange comes from the electronic permittivity in r²SCAN, and wasn't made self-consistent. Fitted to the screening in the random-phase approximation on r²SCAN's bands, its inverse range is 1.19 Å⁻¹.", "The search can still miss a lower structure. In 91 settled defects of a random sample, twelve further random starting structures at each charge that they held lowered the least energy at some Fermi level by over 0.1 eV in 11, in r²SCAN's first supercell. The median of those falls was 0.4 eV (17% of the gap), and the largest 1.9 eV. Counting unstable charges too, 27 of 424 states fell by over 0.1 eV. This record's search had one more round than was tested there, and how often that still misses a structure wasn't measured.", "To scale any error here, 0.1 eV is 3.4% of this crystal's gap in HSE06. The tests and other runs of ours that the methods' notes cite mostly used earlier builds of the programs."], "on r²SCAN+rVV10": ["Aligned by the mean electrostatic potential, HSE06's valence-band top lies 0.35 eV below r²SCAN+rVV10's, and its conduction-band bottom 0.18 eV above r²SCAN+rVV10's, whose gap is 2.42 eV with the supercell's settings. Unless it is said below, a deep level stays put while those edges move, so its depth changes by that edge's shift.", "With r²SCAN+rVV10, VASP also relaxed the states that are stable or nearly so in a larger supercell, of 96 atoms whose images lie 14.2 Å apart, and corrected them likewise. That changed their energies by +0.02 eV at +2, +0.02 eV at +1 and 0.00 eV at 0. The results include those changes, while the structures and the relaxation that follows a capture are the first cell's. Any other charge takes the change of the nearest one that was repeated. Counting from the valence-band top, the first cell alone gave (+2/+1) at 0.30 eV; (+1/0) at 0.84 eV.", "At a charge of +2, with two unpaired electrons and 53% of the atoms' spin on one Pd, it has 2 Zn at 2.72 Å, 2 Mg at 2.79 Å and 6 Se at 2.79 to 2.88 Å. At a charge of +1, with one unpaired electron and 63% of the atoms' spin on one Pd, it has 2 Zn at 2.63 Å, 2 Mg at 2.74 Å and 5 Se at 2.75 to 2.97 Å. At a charge of 0, it has 4 Se at 2.66 Å, 4 Mg at 2.83 to 2.86 Å and 2 Zn at 2.84 Å.", "These energies put the crystal 29 meV per atom above its competing phases of other formulas, which is within the functional's error, so it is taken as level with them, which narrows the chemical potentials' range or fixes them. From its element at 0 K, whatever else that would form, it costs 0.18 eV less.", "At a charge of +1 the defect can capture an electron from the conduction-band bottom, which frees 2.13 eV. The atoms then rearrange, by 26.9 amu^½ Å in mass-weighted distance, and give 0.81 eV to phonons, so the emission peaks at 1.31 eV. Of that relaxation, 0.12 eV is the correction for the cell's size, mostly for the ions' polarisation beyond it. The motion and its forces are only those within the cell. An atom moves by 1.5 Å or more, even to the nearest copy of the final structure. Any error in HSE06's gap passes into these energies. So this capture's relaxation probably includes a step from one well to another, which one pair of parabolas doesn't describe, and no phonon energy, Huang–Rhys factor, barrier or width is given. This isn't the light of a transition within Pd's own d or f shells, which wasn't calculated. In our tests of an earlier version of this method in GaN, emission peaks were 0.15 to 0.9 eV too low, or 4 to 26% of its gap.", "Where Pd has a partly filled d or f shell, its levels are less sure, since r²SCAN misplaces such a shell. The spin isn't settled, since in the first supercell, with no unpaired electrons the charge of +2 lies only about 0.11 eV higher than with two. No run was made at a negative charge, since the search stops where PBEsol shows no level of the defect's own for more electrons, so such a state isn't ruled out.", "With the Fermi level at the valence-band top, the formation energy is 1.77 eV at a charge of +4. By these runs that charge is never stable, and in a larger cell the defect may not keep it.", "At a charge of +3, where it isn't stable, the last carriers may be the band's own, which only so small a cell holds near the defect. The size correction reaches 2.4 eV in the first supercell, so the energy at a charge of +3 is less sure. The level (+2/+1) lies inside r²SCAN's own valence band, and would leave the gap if it moved with that edge to HSE06's. HSE06 often makes so wide a gap too narrow, by a few tenths of an eV or, in the widest, by over 2 eV, so levels may lie further from one edge or both than is given, and one just inside the true gap may be missed. The edges' error also passes into the formation energies of charged states, and of those with a shallow or localised carrier.", "The chemical potentials rest on energies at 0 K in r²SCAN+rVV10, by our DFT code, of the elements, the host and any competing phases, each relaxed within its symmetry and searched for lower magnetic states in small cells. Those phases were picked from lists of known and predicted crystals by earlier calculations and learned potentials' estimates, so one may have been missed. Unmeasured cells that seem to be only the host with a little of the guest weren't counted."], "on HSE06": ["Our DFT code then relaxed the perfect cell and six of the defect's structures in HSE06, on the same lattice but without dispersion forces. The perfect cell's atoms moved by up to 0.01 Å, which gained 0.00 eV, and the defect's structures were given the same moves beforehand. The valence-band top and the gap of 2.94 eV are HSE06's by our DFT code for the crystal's own cell, whose atoms were relaxed likewise, but on a k-mesh and with its symmetry kept. That hardly changed the gap.", "At each structure's end our DFT code searched for a lower electronic state, with the net spin free. The atoms were held in that search, so it can miss a state that is lower only once they have moved. For the states that count it found none more than 0.03 eV lower.", "With r²SCAN+rVV10, VASP also relaxed the states that are stable or nearly so in a larger supercell, of 96 atoms whose images lie 14.2 Å apart, and corrected them likewise. That changed their energies by +0.02 eV at +2, +0.02 eV at +1 and 0.00 eV at 0. HSE06 wasn't run in that cell, and its energies at those charges are given the same changes. Any other charge takes the change of the nearest one that was repeated.", "As the Fermi level rises through the gap, the defect's charge goes from +2 to +1, then 0. (+2/+1) lies 0.12 eV above the valence-band top and 2.82 eV below the conduction-band bottom. (+1/0) lies 0.80 eV above the valence-band top and 2.14 eV below the conduction-band bottom. No negative state was found to be stable in the gap.", "Counting from the valence-band top, the study from r²SCAN+rVV10's energies, in the same gap, has (+2/+1) at 0.30 eV; (+1/0) at 0.81 eV.", "At a charge of +2, with two unpaired electrons and 45% of the atoms' spin on one Pd, it has 2 Zn at 2.75 Å, 6 Se at 2.76 to 2.85 Å and 2 Mg at 2.81 Å. At a charge of +1, with one unpaired electron and 56% of the atoms' spin on one Pd, it has 2 Zn at 2.65 Å, 6 Se at 2.73 to 3.20 Å and 2 Mg at 2.75 Å. At a charge of 0, it has 4 Se at 2.67 Å, 4 Mg at 2.83 to 2.87 Å and 2 Zn at 2.84 to 2.87 Å.", "The defect's own relaxation in HSE06 gained 0.07 eV at +4, 0.03 eV at +3, 0.01 eV at +2, 0.01 eV at +1 and 0.00 eV at 0.", "At a charge of +1 the defect can capture an electron from the conduction-band bottom, which frees 2.14 eV. The atoms then rearrange, by 26.9 amu^½ Å in mass-weighted distance, and give 0.89 eV to phonons, so the emission peaks at 1.25 eV. Of that relaxation, 0.12 eV is the correction for the cell's size, mostly for the ions' polarisation beyond it. The motion and its forces are only those within the cell. An atom moves by 1.5 Å or more, even to the nearest copy of the final structure. Any error in HSE06's gap passes into these energies. So this capture's relaxation probably includes a step from one well to another, which one pair of parabolas doesn't describe, and no phonon energy, Huang–Rhys factor, barrier or width is given. This isn't the light of a transition within Pd's own d or f shells, which wasn't calculated. This hybrid's light, as it's calculated here, wasn't checked against measurement.", "Where Pd has a partly filled d or f shell, its levels are less sure, since its starting structures and spins come from semilocal functionals, and a hybrid too can misplace such a shell. No run was made at a negative charge, since the search stops where PBEsol shows no level of the defect's own for more electrons, so such a state isn't ruled out. That near the valence-band top, and at so high a charge, (+2/+1) may not lie in the gap at all, given the error of the correction for the cell's size.", "HSE06 often makes so wide a gap too narrow, by a few tenths of an eV or, in the widest, by over 2 eV, so levels may lie further from one edge or both than is given, and one just inside the true gap may be missed."], "on DD-RSH-CAM": ["Our DFT code then relaxed the perfect cell and six of the defect's structures in DD-RSH-CAM, on the same lattice but without dispersion forces. The perfect cell's atoms moved by up to 0.02 Å, which gained 0.04 eV, and the defect's structures were given the same moves beforehand. The valence-band top and the gap of 3.75 eV are DD-RSH-CAM's by our DFT code for the crystal's own cell, whose atoms were relaxed likewise, but on a k-mesh and with its symmetry kept. That widened the gap by 0.01 eV. DD-RSH-CAM's share of exact exchange falls from 100% at short range to 19% at long range, which is the inverse of the crystal's electronic permittivity, and is half way between at 0.4 Å.", "At each structure's end our DFT code searched for a lower electronic state, with the net spin free. The atoms were held in that search, so it can miss a state that is lower only once they have moved. For the states that count it found none more than 0.03 eV lower.", "With r²SCAN+rVV10, VASP also relaxed the states that are stable or nearly so in a larger supercell, of 96 atoms whose images lie 14.2 Å apart, and corrected them likewise. That changed their energies by +0.02 eV at +2, +0.02 eV at +1 and 0.00 eV at 0. DD-RSH-CAM wasn't run in that cell, and its energies at those charges are given the same changes. Any other charge takes the change of the nearest one that was repeated.", "As the Fermi level rises through the gap, the defect's charge goes from +2 to +1, then 0. (+2/+1) lies 0.40 eV above the valence-band top and 3.35 eV below the conduction-band bottom. (+1/0) lies 1.40 eV above the valence-band top and 2.35 eV below the conduction-band bottom. No negative state was found to be stable in the gap.", "Counting from the valence-band top, the study from r²SCAN+rVV10's energies, in HSE06's gap of 2.9 eV, has (+2/+1) at 0.30 eV; (+1/0) at 0.81 eV. That puts (+2/+1) 2.64 eV and (+1/0) 2.13 eV below HSE06's conduction-band bottom.", "At a charge of +2, with two unpaired electrons and 52% of the atoms' spin on one Pd, it has 6 Se at 2.74 to 2.82 Å, 2 Zn at 2.77 Å and 2 Mg at 2.82 Å. At a charge of +1, with one unpaired electron and 66% of the atoms' spin on one Pd, it has 2 Zn at 2.67 Å, 6 Se at 2.73 to 3.16 Å and 2 Mg at 2.76 Å. At a charge of 0, it has 4 Se at 2.66 Å, 4 Mg at 2.83 to 2.87 Å and 2 Zn at 2.86 Å.", "The defect's own relaxation in DD-RSH-CAM gained 0.13 eV at +4, 0.07 eV at +3, 0.04 eV at +2, 0.02 eV at +1 and 0.01 eV at 0.", "At a charge of +1 the defect can capture an electron from the conduction-band bottom, which frees 2.35 eV. The atoms then rearrange, by 26.8 amu^½ Å in mass-weighted distance, and give 0.88 eV to phonons, so the emission peaks at 1.47 eV. Of that relaxation, 0.13 eV is the correction for the cell's size, mostly for the ions' polarisation beyond it. The motion and its forces are only those within the cell. An atom moves by 1.5 Å or more, even to the nearest copy of the final structure. Any error in DD-RSH-CAM's gap passes into these energies. So this capture's relaxation probably includes a step from one well to another, which one pair of parabolas doesn't describe, and no phonon energy, Huang–Rhys factor, barrier or width is given. This isn't the light of a transition within Pd's own d or f shells, which wasn't calculated. This hybrid's light, as it's calculated here, wasn't checked against measurement.", "Where Pd has a partly filled d or f shell, its levels are less sure, since its starting structures and spins come from semilocal functionals, and a hybrid too can misplace such a shell. No run was made at a negative charge, since the search stops where PBEsol shows no level of the defect's own for more electrons, so such a state isn't ruled out."]}, "run_times": ["HSE06 single point, with a search for lower states, in our DFT code, 2 runs (48 to 49 atoms): 75 to 156 s each on 8 vCPUs (AMD EPYC).", "HSE06 relaxation, with a search for lower states, in our DFT code, 8 runs (48 to 49 atoms): 118 to 1,569 s each on 8 vCPUs (AMD EPYC, Intel Xeon).", "HSE06 band edges of the host in our DFT code, 2 runs (4 atoms): 14 to 16 s each on 16 vCPUs (Intel Xeon).", "HSE06 relaxation of the host's own cell in our DFT code (4 atoms): 27 s on 8 vCPUs (Intel Xeon).", "DD-RSH-CAM single point, with a search for lower states, in our DFT code, 2 runs (48 to 49 atoms): 101 to 290 s each on 8 vCPUs (AMD EPYC).", "DD-RSH-CAM relaxation, with a search for lower states, in our DFT code, 8 runs (48 to 49 atoms): 184 to 1,687 s each on 8 vCPUs (AMD EPYC, Intel Xeon).", "DD-RSH-CAM band edges of the host in our DFT code, 2 runs (4 atoms): 7 to 30 s each on 16 vCPUs (AMD EPYC, Intel Xeon).", "DD-RSH-CAM relaxation of the host's own cell in our DFT code (4 atoms): 16 s on 8 vCPUs (Intel Xeon).", "HSE06 single point of a reference in our DFT code (1 atoms): 12 s on 8 vCPUs (AMD EPYC).", "r²SCAN+rVV10 single point, with a search for lower states, in our DFT code, 4 runs (48 to 49 atoms): 41 to 186 s each on 8 vCPUs (AMD EPYC, Intel Xeon).", "r²SCAN+rVV10 single point of a reference in our DFT code (1 atoms): 4 s on 8 vCPUs (AMD EPYC).", "G₀W₀ of the host in our DFT code (4 atoms): 22 s on 16 vCPUs (Intel Xeon).", "G₀W₀ of a doped supercell in our DFT code (49 atoms): 398 s on 16 vCPUs (Intel Xeon)."]}